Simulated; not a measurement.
{"formula": "NaY3SiS7", "space_group": "P6_3", "property": "phonon spectrum", "method": {"name": "harmonic phonons by finite displacements in r²SCAN", "program": "The DFT code for the forces and phonopy 4.13 for the interpolation, with our own scripts for the force constants and sums", "known_error": "In our tests of r²SCAN on insulators without moments, the highest optical frequency at Γ, without any longitudinal shift, was typically 1.3% from the measured one (91 crystals) and the entropy at 298 K 1.2% (62), with nine in ten within about 6 and 4%, but one soft polar mode was 30% too low."}, "notes": ["The force constants are from frozen waves at 4 distinct wavevectors, on a superlattice that is at least 11 Å across.", "The LO–TO splitting is from Born charges and ε∞ found by perturbation theory with r²SCAN.", "The optical frequencies at Γ are without the shift of the longitudinal modes.", "The sums over the modes are given whether or not the crystal survives to each temperature, and leave out anharmonicity and thermal expansion.", "An instability between the calculated wavevectors could be missed, as could a weak one to a uniform strain.", "The Debye temperature is that of a Debye spectrum with the same mean frequency, and can lie far from the usual one, which rests on the sound waves.", "The dispersion's lines are in the reciprocal axes of the conventional cell, and run from Γ up to the wave that doubles the primitive cell. A point with * is interpolated, which is least sure for the lowest branches, and can make a real mode imaginary. At ζ = 0 the longitudinal modes have their shift for that direction.", "The remaining notes are on the crystal's structure and ground state.", "The gap in r²SCAN is typically 20 to 30% too narrow, by our tests."], "values": {"has_imaginary_modes": false, "highest_frequency_cm-1": 567, "optical_frequencies_at_gamma_cm-1": [60, 99, 99, 100, 100, 101, 108, 108, 108, 126, 126, 126, 128, 128, 147, 147, 157, 160, 160, 160, 171, 171, 184, 185, 185, 189, 197, 197, 201, 201, 202, 208, 210, 210, 211, 213, 213, 225, 225, 231, 233, 233, 241, 247, 256, 256, 257, 257, 264, 271, 280, 280, 291, 291, 302, 304, 304, 307, 323, 324, 324, 395, 396, 497, 497, 516, 516, 546, 551], "highest_longitudinal_frequency_at_gamma_cm-1": 567, "frequencies_at_zone_boundary_cm-1": {"M": [54, 56, 62, 69, 91, 92, 96, 97, 102, 104, 108, 109, 113, 119, 123, 123, 132, 133, 151, 158, 158, 161, 166, 172, 176, 180, 186, 189, 191, 194, 196, 198, 200, 205, 205, 205, 211, 213, 219, 220, 223, 231, 233, 236, 237, 239, 245, 250, 259, 268, 268, 272, 279, 282, 284, 292, 293, 301, 302, 309, 317, 323, 324, 326, 395, 396, 497, 511, 517, 519, 548, 550], "L": [71, 71, 76, 76, 84, 84, 95, 95, 106, 106, 111, 111, 125, 125, 132, 132, 143, 143, 148, 148, 154, 154, 172, 172, 177, 177, 183, 183, 190, 190, 193, 193, 195, 195, 209, 209, 216, 216, 223, 223, 230, 230, 240, 240, 251, 251, 261, 261, 265, 265, 271, 271, 286, 286, 290, 290, 294, 294, 302, 302, 310, 310, 316, 316, 402, 402, 508, 508, 508, 508, 562, 562], "A": [71, 71, 74, 74, 95, 95, 96, 96, 97, 97, 110, 110, 128, 128, 131, 131, 145, 145, 145, 145, 151, 151, 178, 178, 178, 178, 179, 179, 190, 190, 191, 191, 196, 196, 197, 197, 218, 218, 219, 219, 245, 245, 245, 245, 246, 246, 260, 260, 264, 264, 276, 276, 279, 279, 293, 293, 294, 294, 306, 306, 310, 310, 313, 313, 402, 402, 507, 507, 508, 508, 564, 564]}, "dispersion_cm-1": {"(ζ, 0, 0)": {"ζ = 0": [0, 0, 0, 60, 99, 99, 100, 100, 101, 108, 108, 108, 126, 126, 128, 128, 128, 147, 151, 157, 160, 160, 160, 171, 180, 184, 185, 185, 189, 197, 201, 201, 202, 207, 208, 210, 211, 211, 213, 213, 225, 231, 233, 233, 233, 241, 247, 256, 257, 257, 264, 271, 280, 280, 282, 291, 302, 304, 304, 307, 316, 323, 324, 326, 395, 396, 497, 516, 516, 516, 546, 551], "ζ = 1/4*": [32, 34, 53, 62, 90, 95, 97, 98, 101, 105, 109, 111, 118, 123, 125, 126, 130, 146, 151, 154, 160, 161, 163, 172, 179, 182, 183, 187, 191, 194, 198, 200, 202, 204, 206, 209, 209, 213, 215, 220, 223, 230, 232, 235, 236, 241, 244, 254, 257, 264, 266, 272, 279, 281, 283, 292, 299, 302, 302, 309, 316, 323, 325, 325, 395, 396, 497, 512, 516, 518, 547, 551], "ζ = 1/2": [54, 56, 62, 69, 91, 92, 96, 97, 102, 104, 108, 109, 113, 119, 123, 123, 132, 133, 151, 158, 158, 161, 166, 172, 176, 180, 186, 189, 191, 194, 196, 198, 200, 205, 205, 205, 211, 213, 219, 220, 223, 231, 233, 236, 237, 239, 245, 250, 259, 268, 268, 272, 279, 282, 284, 292, 293, 301, 302, 309, 317, 323, 324, 326, 395, 396, 497, 511, 517, 519, 548, 550]}, "(ζ, ζ, 0)": {"ζ = 0": [0, 0, 0, 60, 99, 99, 100, 100, 101, 108, 108, 108, 126, 126, 128, 128, 128, 147, 151, 157, 160, 160, 160, 171, 180, 184, 185, 185, 189, 197, 201, 201, 202, 207, 208, 210, 211, 211, 213, 213, 225, 231, 233, 233, 233, 241, 247, 256, 257, 257, 264, 271, 280, 280, 282, 291, 302, 304, 304, 307, 316, 323, 324, 326, 395, 396, 497, 516, 516, 516, 546, 551], "ζ = 1/3*": [58, 69, 72, 72, 76, 76, 99, 99, 104, 104, 106, 109, 112, 123, 123, 126, 136, 136, 138, 156, 159, 159, 169, 169, 177, 181, 181, 192, 195, 195, 197, 199, 201, 201, 206, 207, 207, 216, 216, 223, 225, 225, 236, 236, 237, 237, 248, 253, 253, 267, 272, 275, 275, 283, 283, 295, 295, 295, 306, 306, 318, 324, 324, 325, 396, 396, 498, 513, 513, 520, 549, 549], "ζ = 1/2": [54, 56, 62, 69, 91, 92, 96, 97, 102, 104, 108, 109, 113, 119, 123, 123, 132, 133, 151, 158, 158, 161, 166, 172, 176, 180, 186, 189, 191, 194, 196, 198, 200, 205, 205, 205, 211, 213, 219, 220, 223, 231, 233, 236, 237, 239, 245, 250, 259, 268, 268, 272, 279, 282, 284, 292, 293, 301, 302, 309, 317, 323, 324, 326, 395, 396, 497, 511, 517, 519, 548, 550]}, "(0, 0, ζ)": {"ζ = 0": [0, 0, 0, 62, 99, 99, 100, 100, 101, 108, 108, 108, 126, 126, 128, 128, 137, 147, 147, 157, 160, 160, 171, 171, 180, 184, 185, 185, 197, 197, 199, 201, 201, 203, 208, 210, 210, 211, 213, 213, 225, 225, 233, 233, 235, 247, 256, 256, 257, 257, 261, 271, 272, 280, 280, 291, 291, 304, 304, 307, 323, 324, 324, 324, 395, 397, 497, 497, 516, 516, 551, 567], "ζ = 1/4*": [49, 50, 71, 79, 85, 85, 89, 93, 100, 106, 108, 109, 126, 127, 131, 132, 148, 152, 155, 155, 155, 157, 161, 170, 176, 182, 183, 185, 188, 191, 195, 196, 197, 199, 202, 209, 210, 211, 213, 227, 234, 238, 238, 240, 243, 248, 253, 255, 259, 260, 260, 277, 278, 284, 285, 290, 297, 299, 303, 313, 315, 316, 317, 318, 398, 400, 500, 501, 513, 513, 557, 567], "ζ = 1/2": [71, 71, 74, 74, 95, 95, 96, 96, 97, 97, 110, 110, 128, 128, 131, 131, 145, 145, 145, 145, 151, 151, 178, 178, 178, 178, 179, 179, 190, 190, 191, 191, 196, 196, 197, 197, 218, 218, 219, 219, 245, 245, 245, 245, 246, 246, 260, 260, 264, 264, 276, 276, 279, 279, 293, 293, 294, 294, 306, 306, 310, 310, 313, 313, 402, 402, 507, 507, 508, 508, 564, 564]}}, "density_of_states": {"bin_width_cm-1": 40, "percent_of_modes": [0, 5, 12, 13, 16, 15, 12, 14, 2, 2, 1, 0, 6, 2, 1]}, "mean_frequency_cm-1": 230, "mean_frequency_by_element_cm-1": {"Na": 247, "Y": 131, "Si": 393, "S": 246}, "debye_temperature_of_the_mean_frequency_K": 440, "widest_gap_cm-1": 95, "branch_groups": [{"branches": 64, "range_cm-1": [0, 326], "kinetic_energy_percent": {"S": 59, "Y": 28}}, {"branches": 2, "range_cm-1": [395, 402], "kinetic_energy_percent": {"S": 99}}, {"branches": 4, "range_cm-1": [497, 520], "kinetic_energy_percent": {"Si": 60, "S": 39}}, {"branches": 2, "range_cm-1": [546, 567], "kinetic_energy_percent": {"Si": 63, "S": 36}}], "zero_point_energy_meV_per_atom": 42.7, "vibrational_free_energy_meV_per_atom": {"50 K": 42, "100 K": 40, "200 K": 26, "298 K": 2, "600 K": -111, "1000 K": -319}, "vibrational_entropy_J_per_K_mol_atoms": {"50 K": 1.9, "100 K": 7.6, "200 K": 18.8, "298 K": 27.2, "600 K": 43.5, "1000 K": 56.0}, "isochoric_heat_capacity_J_per_K_mol_atoms": {"50 K": 4.5, "100 K": 12.2, "200 K": 19.6, "298 K": 22.2, "600 K": 24.2, "1000 K": 24.7}, "isochoric_specific_heat_at_298_K_J_per_g_K": 0.491, "mean_on_site_force_constant_N_per_m": {"Na": 88, "Y": 108, "Si": 305, "S": 132}, "rms_displacement_along_one_axis_at_298_K_Å": {"Na": 0.094, "Y": 0.09, "Si": 0.08, "S": 0.087}, "rms_displacement_along_one_axis_at_0_K_Å": {"Na": 0.058, "Y": 0.041, "Si": 0.047, "S": 0.051}, "rms_displacement_by_axis_at_298_K_Å": {"Na": {"c": 0.094, "perpendicular to c": 0.093}, "Y": {"c": 0.095, "perpendicular to c": 0.087}, "Si": {"c": 0.072, "perpendicular to c": 0.084}, "S": {"c": 0.088, "perpendicular to c": 0.086}}}, "structure": {"cell": {"a": 9.945, "c": 5.742}, "sites": [["Na", "2a", 0, 0, 0], ["Y", "6c", 0.1315, 0.3623, 0.2849], ["Si", "2b", "1/3", "2/3", 0.8727], ["S", "2b", "1/3", "2/3", 0.5055], ["S", "6c", 0.0971, 0.2612, 0.7472], ["S", "6c", 0.1087, 0.5853, 0.0223]], "relaxed_in": "r²SCAN", "starting_structure": "a measured one from the Crystallography Open Database"}, "ground_state": {"method": "r²SCAN", "program": "dft", "energy_above_hull_meV_per_atom": 60, "magnetic_order": "none"}, "notes_on_the_results": {"notes": ["The zone's boundary is listed only where a wave doubles the cell. The softest mode there has 61% of its kinetic energy on Y and 32% on S, and moves the atoms mostly perpendicular to c. Y moves furthest."]}, "run_times": {"this_property": ["r²SCAN single point (24 atoms, 72 k-points): 48 s on 4 vCPUs (AMD EPYC).", "r²SCAN single point, 108 runs: from 18 s (24 atoms, 72 k-points) to 85 s (48 atoms, 36 k-points) on 16 vCPUs (AMD EPYC), summing to 87 min.", "r²SCAN DFPT permittivity and Born charges with their ground state (24 atoms, 45 k-points, further k-points of its own for the field's response): 25 s on 16 vCPUs (AMD EPYC).", "phonopy, phonon spectrum and thermal properties from given force constants (24 atoms): 5 s on 4 vCPUs (AMD EPYC).", "phonopy, phonon density of states from given force constants (24 atoms): 3 s on 4 vCPUs (AMD EPYC).", "phonopy, phonon dispersion from given force constants (24 atoms): 2 s on 4 vCPUs (Intel Xeon).", "Together these used 23 vCPU-hours."]}}